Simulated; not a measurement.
{"formula": "SrTiO3", "space_group": "Pm-3m", "property": "a dopant's or impurity's charge states, levels and formation energy", "of": {"defect": "Pd on Sr's site"}, "series": ["Guests on Sr's site in SrTiO3 (Pm-3m)", "Pd on Sr's site in different crystals"], "results": {"r²SCAN": {"method": {"name": "r²SCAN supercell at one k-point, searched from several starting structures in PBEsol, corrected for its size, and set against HSE06's band edges, with the energies of the states that are stable or nearly so from a larger supercell of 130 atoms", "program": "VASP 6.6.1 for the supercells and the alignment of the band edges, and our DFT code for the host's permittivities, gap in HSE06 and competing phases, with our own scripts for the search, the relaxations and the size correction", "known_error": "As it's run here, against 33 measured levels of 4d and 5d metals on a site (21 in Si or Ge), this method was 0.18 eV off on average, or 14% of the gap (35% at worst), and mostly too high, where guessing mid-gap is 26% off. Any that it didn't find in the gap (5) count as at its edge. That passed our mark. The tests of the method as it's run here weren't blind: the calculation, and our rules for which values count, were refined after results on those cases had been seen, though nothing was fitted to them. Formation energies were checked only for 8 interstitial 3d metals in Si, and were 0.43 eV (16%) from measured ones on average, and mostly too low.", "formation_energies": "They are VASP's, all lowered by 0.11 eV, which is our DFT code's difference from it on single points at a charge of 0, each with its own elements. That is because VASP's PAW files here are lighter. At a charge of −2 the shifted energy still lies about 0.12 eV below our DFT code's."}, "values": {"host_band_gap_in_HSE06_eV": 3.33, "stable_charges": [2, 1, 0, -1, -2], "transition_levels": [{"charges": "+2/+1", "above_valence_band_eV": 1.07, "below_conduction_band_eV": 2.26}, {"charges": "+1/0", "above_valence_band_eV": 1.52, "below_conduction_band_eV": 1.81}, {"charges": "0/-1", "above_valence_band_eV": 2.49, "below_conduction_band_eV": 0.84}, {"charges": "-1/-2", "above_valence_band_eV": 2.73, "below_conduction_band_eV": 0.6}], "formation_energy_with_fermi_level_at_valence_band_top_eV": {"+2": -1.09, "+1": -0.01, "0": 1.51, "-1": 4.0, "-2": 6.72}, "formation_energy_with_fermi_level_in_mid_gap_eV": 1.51, "growth_for_these_energies": {"favours_the_defect": "most", "chemical_potentials_from_elements_at_0_K_eV": {"Pd": 0.0, "Sr": -6.07}, "in_equilibrium_with": ["solid PdO from the Materials Project", "solid TiO₂ from the Materials Project"]}, "unpaired_electrons": {"+2": 0, "+1": 1, "0": 0, "-1": 1, "-2": 0}}, "bader_charges": {"method": "Bader's partition of r²SCAN's density in our DFT code, on VASP's structures and spins, in units of e. They are usually much smaller than formal charges.", "by_the_cell's_charge": {"+2": {"guest": 1.39, "atom_that_it_replaces": 1.63, "nearest_neighbours": [{"element": "O", "count": 5, "mean_charge": -1.13, "in_the_perfect_crystal": -1.32}]}, "+1": {"guest": 1.19, "atom_that_it_replaces": 1.63, "nearest_neighbours": [{"element": "O", "count": 5, "mean_charge": -1.19, "in_the_perfect_crystal": -1.32}]}, "0": {"guest": 0.81, "atom_that_it_replaces": 1.63, "nearest_neighbours": [{"element": "O", "count": 4, "mean_charge": -1.22, "in_the_perfect_crystal": -1.32}]}, "−1": {"guest": 0.64, "atom_that_it_replaces": 1.63, "nearest_neighbours": [{"element": "O", "count": 4, "mean_charge": -1.29, "in_the_perfect_crystal": -1.32}]}, "−2": {"guest": 0.29, "atom_that_it_replaces": 1.63, "nearest_neighbours": [{"element": "Ti", "count": 1, "mean_charge": 2.3, "in_the_perfect_crystal": 2.34}, {"element": "O", "count": 10, "mean_charge": -1.3, "in_the_perfect_crystal": -1.32}]}}}, "second_code": {"method": "Our DFT code repeated the stable states in r²SCAN as single points on VASP's structures and spins, with its own PAW files and its own energies of the elements. It then searched each for a lower electronic state, with the spin free and the atoms held. The structures, the band edges, any change in a larger supercell and any hydrogen-like estimate are taken from the first calculation, so those aren't checked.", "levels_above_valence_band": {"(+2/+1)": {"VASP_eV": 1.07, "dft_eV": 1.12, "difference_as_percent_of_the_gap": 1.4}, "(+1/0)": {"VASP_eV": 1.52, "dft_eV": 1.46, "difference_as_percent_of_the_gap": -1.8}, "(0/−1)": {"VASP_eV": 2.49, "dft_eV": 2.6, "difference_as_percent_of_the_gap": 3.2}, "(−1/−2)": {"VASP_eV": 2.73, "dft_eV": 2.74, "difference_as_percent_of_the_gap": 0.3}}, "formation_energy_from_the_elements_in_mid_gap": {"VASP_eV": 7.68, "dft_eV": 7.58, "difference_as_percent": -1.4}, "search_by_charge": {"+2": "It found no state more than 0.05 eV lower.", "+1": "It found no state more than 0.05 eV lower.", "0": "It found no state more than 0.05 eV lower.", "−1": "It found no state more than 0.05 eV lower.", "−2": "It found no state more than 0.05 eV lower."}}, "g0w0": {"method": "Our DFT code ran G₀W₀ from r²SCAN, without spin–orbit coupling, on the host's own cell, with a k-mesh of 4×4×4, and on the defect's closed shells, with the supercell's 60 sites and one k-point. A closed shell's quasiparticle gives the level with the atoms held, and our own code corrects that for the cell's size, taking its charge as a point. VASP's energy of the relaxation that follows is added where an electron leaves, and subtracted where one arrives. A level that takes several electrons at once is the mean of its steps. These levels weren't converged in the cell's size or checked against measurements, and a d or f level can depend strongly on the functional from which G₀W₀ starts.", "host's_gap_eV": 3.41, "levels": {"(+2/+1)": {"r²SCAN's_level_as_percent_of_HSE06's_gap": 32, "G₀W₀'s_level_above_its_valence_band_eV": 0.82, "as_percent_of_its_gap": 24, "steps": [{"from_charge": 2, "to_charge": 1, "G₀W₀'s_level_with_the_atoms_held_eV": 1.82, "r²SCAN's_relaxation_energy_eV": 0.99, "change_in_a_larger_supercell_eV": -0.01}]}, "(+1/0)": {"r²SCAN's_level_as_percent_of_HSE06's_gap": 46, "G₀W₀'s_level_above_its_valence_band_eV": 1.09, "as_percent_of_its_gap": 32, "steps": [{"from_charge": 0, "to_charge": 1, "G₀W₀'s_level_with_the_atoms_held_eV": -0.13, "r²SCAN's_relaxation_energy_eV": 1.18, "doubt": "Relaxed from its copy nearest the initial structure, the final state lies 0.13 eV higher in this supercell, so the relaxation energy is unsure by at least that difference.", "change_in_a_larger_supercell_eV": 0.05}]}, "(−1/−2)": {"r²SCAN's_level_as_percent_of_HSE06's_gap": 82, "doubt": "Our DFT code warned of this quasiparticle, or it mixes several of r²SCAN's orbitals.", "G₀W₀'s_level_above_its_valence_band_eV": 3.22, "as_percent_of_its_gap": 94, "steps": [{"from_charge": -2, "to_charge": -1, "G₀W₀'s_level_with_the_atoms_held_eV": 2.52, "r²SCAN's_relaxation_energy_eV": 0.72, "change_in_a_larger_supercell_eV": -0.01}]}}}}, "HSE06": {"method": {"name": "HSE06 supercell at one k-point, with the atoms relaxed from where r²SCAN left them after a search in PBEsol, and corrected for its size, with r²SCAN's changes of energy in a larger supercell of 130 atoms", "program": "Our DFT code, after the semilocal runs in VASP 6.6.1, with our own scripts for the search, the relaxations and the size correction", "known_error": "As it's run here, against 33 measured levels of 4d and 5d metals on a site (21 in Si or Ge), this method was 0.12 eV off on average, or 10% of the gap (32% at worst), and mostly too high, where guessing mid-gap is 26% off. Any that it didn't find in the gap (6) count as at its edge. That passed our mark. The tests of the method as it's run here weren't blind: the calculation, and our rules for which values count, were refined after results on those cases had been seen, though nothing was fitted to them."}, "values": {"host_band_gap_eV": 3.33, "stable_charges": [2, 1, 0, -1, -2], "transition_levels": [{"charges": "+2/+1", "above_valence_band_eV": 0.94, "below_conduction_band_eV": 2.39}, {"charges": "+1/0", "above_valence_band_eV": 1.11, "below_conduction_band_eV": 2.22}, {"charges": "0/-1", "above_valence_band_eV": 2.73, "below_conduction_band_eV": 0.6}, {"charges": "-1/-2", "above_valence_band_eV": 2.98, "below_conduction_band_eV": 0.35}]}}, "DD-RSH-CAM": {"method": {"name": "DD-RSH-CAM supercell at one k-point, with the atoms relaxed from where r²SCAN left them after a search in PBEsol, and corrected for its size, with r²SCAN's changes of energy in a larger supercell of 130 atoms", "program": "Our DFT code, after the semilocal runs in VASP 6.6.1, with our own scripts for the search, the relaxations and the size correction", "known_error": "As it's run here, against 31 measured levels of 4d and 5d metals on a site (21 in Si or Ge), this method was 0.17 eV off on average, or 13% of the gap (32% at worst), and mostly too high, where guessing mid-gap is 25% off. Any that it didn't find in the gap (6) count as at its edge. That passed our mark. It gave no value for 2 more. The tests of the method as it's run here weren't blind: the calculation, and our rules for which values count, were refined after results on those cases had been seen, though nothing was fitted to them."}, "values": {"host_band_gap_eV": 4.27, "stable_charges": [2, 1, 0, -1, -2], "transition_levels": [{"charges": "+2/+1", "above_valence_band_eV": 1.3, "below_conduction_band_eV": 2.97}, {"charges": "+1/0", "above_valence_band_eV": 1.39, "below_conduction_band_eV": 2.88}, {"charges": "0/-1", "above_valence_band_eV": 3.0, "below_conduction_band_eV": 1.27}, {"charges": "-1/-2", "above_valence_band_eV": 3.77, "below_conduction_band_eV": 0.5}]}}}, "agreement": "The functionals r²SCAN, HSE06 and DD-RSH-CAM agree that this defect can turn positive (a donor level) or negative (an acceptor level), and that it is stable at a charge of +2, +1, 0, −1 and −2. A level counts here however deep it is, and needn't dope the crystal. Of the levels that can be compared, (+1/0) differs most: r²SCAN, HSE06 and DD-RSH-CAM put it 46%, 33% and 33% of the way up their gaps, and differ by 13% of the gap. These results aren't independent: the hybrids start from r²SCAN's structures and spins, or from each other's, and try no other charge, and r²SCAN takes HSE06's band edges.", "formation_energy_from_the_elements_in_mid_gap": {"about": "The guest comes from its element at 0 K, and any atom that it replaces returns to its own, so no compound limits their chemical potentials. The Fermi level is in the middle of HSE06's gap, and each method has its own lowest charge there. The elements have r²SCAN's structures and magnetic orders in each method, but for weak moments and moves worth under 0.05 eV, and any change that r²SCAN found in a larger supercell is added in each. Unless it's noted otherwise, the r²SCAN and rev-vdW-DF2 values are VASP's, shifted by our DFT code's difference from it on single points in r²SCAN. The HSE06 value comes from the same code and supercells as its levels, with no dispersion forces. The rev-vdW-DF2 value comes from single points in VASP on r²SCAN's structures and spins, at each charge within 0.5 eV of the lowest in r²SCAN. HSE06's and rev-vdW-DF2's formation energies haven't been checked against measurements. HSE06's value rests on elemental Pd, and a hybrid is poorly suited to a metal with partly filled d bands.", "r²SCAN": {"program": "VASP, shifted towards our DFT code", "charge": 0, "energy_eV": 7.58}, "HSE06": {"program": "our DFT code", "charge": 0, "energy_eV": 6.85, "by_charge_with_fermi_level_at_valence_band_top_eV": {"+2": 4.79, "+1": 5.74, "0": 6.85, "−1": 9.59, "−2": 12.57}}, "rev-vdW-DF2": {"program": "VASP, shifted towards our DFT code", "charge": 0, "energy_eV": 7.52}, "agreement": {"on_the_sign": "they agree", "spread_eV": 0.73, "spread_as_percent_of_the_mean_size": 10}}, "explaining_quantities": {"about": "These are for the first supercell, and the charges that came out stable, except those whose energy is only an estimate. Each functional relaxes from the last one's structure, and stops once it's predicted to gain under 8 meV more (16 in r²SCAN, after its first step), so distances may be a few hundredths of an Å off its own minimum, or still the last one's. One k-point can split bonds that should be equal, by as much as 6% for a soft centre in a narrow gap, and so a splitting of that size doesn't show a real distortion. A guest's move off its site may be false too. Orbitals are Kohn–Sham ones at the supercell's one k-point, which misses the band edges, and count from that functional's own valence-band top with no correction for the cell's charge, so they aren't transition levels. The nearest atoms needn't all be bonded.", "host_band_edges_on_r²SCAN's_structure_with_the_mean_potentials_aligned": {"r²SCAN": {"valence_band_top_eV": 0.0, "conduction_band_bottom_eV": 2.24}, "HSE06": {"valence_band_top_eV": -0.7, "conduction_band_bottom_eV": 2.63}}, "r²SCAN": {"moments_and_shares": "within VASP's atomic spheres", "nearest_atoms_of_the_replaced_atom_Å": {"O": [2.76, 2.76, 2.76, 2.76, 2.76, 2.76, 2.76, 2.76, 2.76, 2.76, 2.76, 2.76]}, "by_charge": {"+2": {"nearest_atoms_Å": {"O": [1.91, 2.04, 2.05, 2.05, 2.05, 3.14, 3.15, 3.5], "Ti": [2.82, 2.83], "Sr": [3.35, 3.36]}, "guest_off_its_site_Å": 1.0, "largest_move_of_a_host_atom_Å": 0.41, "the_cell's_moment_μB": 0, "highest_filled_orbital": {"eV": -0.36, "percent_on_the_guest": 0}, "lowest_empty_orbital": {"eV": 0.75, "percent_on_the_guest": 52}}, "+1": {"nearest_atoms_Å": {"O": [2.07, 2.07, 2.08, 2.08, 2.16, 3.14, 3.15, 3.46], "Ti": [2.83, 2.83], "Sr": [3.36, 3.37]}, "guest_off_its_site_Å": 0.93, "largest_move_of_a_host_atom_Å": 0.4, "the_cell's_moment_μB": 1, "moment_on_the_guest_μB": 0.57, "highest_filled_orbital": {"eV": 0.07, "percent_on_the_guest": 48}, "lowest_empty_orbital": {"eV": 1.47, "percent_on_the_guest": 60}}, "0": {"nearest_atoms_Å": {"O": [2.03, 2.03, 2.03, 2.04, 3.23, 3.26, 3.26], "Sr": [2.83], "Ti": [2.87, 2.89, 2.9, 2.9]}, "guest_off_its_site_Å": 1.43, "largest_move_of_a_host_atom_Å": 0.36, "the_cell's_moment_μB": 0, "highest_filled_orbital": {"eV": 0.09, "percent_on_the_guest": 57}, "lowest_empty_orbital": {"eV": 2.65, "percent_on_the_guest": 2}}, "-1": {"nearest_atoms_Å": {"O": [2.25, 2.27, 2.71, 2.74, 2.82, 2.87, 2.87, 2.89, 2.98, 3.02], "Ti": [2.94, 3.15]}, "guest_off_its_site_Å": 0.5, "largest_move_of_a_host_atom_Å": 0.29, "the_cell's_moment_μB": 1, "moment_on_the_guest_μB": 0.8, "highest_filled_orbital": {"eV": 1.33, "percent_on_the_guest": 84}, "lowest_empty_orbital": {"eV": 2.24, "percent_on_the_guest": 72}}, "-2": {"no_atom_moved_in_this_functional": true, "nearest_atoms_Å": {"O": [2.54, 2.62, 2.72, 2.82, 2.84, 2.84, 2.84, 2.86, 2.89, 3.01, 3.13], "Ti": [3.07]}, "guest_off_its_site_Å": 0.28, "largest_move_of_a_host_atom_Å": 0.24, "the_cell's_moment_μB": 0, "highest_filled_orbital": {"eV": 1.88, "percent_on_the_guest": 85}, "lowest_empty_orbital": {"eV": 2.66, "percent_on_the_guest": 4}}}}, "HSE06": {"moments_and_shares": "Hirshfeld's and Voronoi's, in our DFT code", "nearest_atoms_of_the_replaced_atom_Å": {"O": [2.76, 2.76, 2.76, 2.76, 2.76, 2.76, 2.76, 2.76, 2.76, 2.76, 2.76, 2.76]}, "by_charge": {"+2": {"nearest_atoms_Å": {"O": [1.86, 2.01, 2.01, 2.02, 2.02, 3.17, 3.18], "Ti": [2.81, 2.81, 3.51], "Sr": [3.32, 3.34]}, "guest_off_its_site_Å": 1.05, "largest_move_of_a_host_atom_Å": 0.45, "the_cell's_moment_μB": 0, "highest_filled_orbital": {"eV": -0.39, "percent_on_the_guest": 0}, "lowest_empty_orbital": {"eV": 2.16, "percent_on_the_guest": 49}}, "+1": {"nearest_atoms_Å": {"O": [2.04, 2.05, 2.05, 2.05, 2.11, 3.17, 3.18], "Ti": [2.81, 2.81, 3.45], "Sr": [3.34, 3.35]}, "guest_off_its_site_Å": 0.98, "largest_move_of_a_host_atom_Å": 0.44, "the_cell's_moment_μB": 1, "moment_on_the_guest_μB": 0.6, "highest_filled_orbital": {"eV": 0.03, "percent_on_the_guest": 38}, "lowest_empty_orbital": {"eV": 2.83, "percent_on_the_guest": 55}}, "0": {"nearest_atoms_Å": {"O": [2.01, 2.01, 2.01, 2.01, 3.27, 3.29, 3.3], "Sr": [2.79], "Ti": [2.87, 2.89, 2.89, 2.91]}, "guest_off_its_site_Å": 1.52, "largest_move_of_a_host_atom_Å": 0.4, "the_cell's_moment_μB": 0, "highest_filled_orbital": {"eV": -0.09, "percent_on_the_guest": 35}, "lowest_empty_orbital": {"eV": 3.84, "percent_on_the_guest": 0}}, "-1": {"nearest_atoms_Å": {"O": [2.29, 2.3, 2.71, 2.78, 2.84, 2.84, 2.85, 2.9, 2.98, 3.03], "Ti": [2.96, 3.19]}, "guest_off_its_site_Å": 0.47, "largest_move_of_a_host_atom_Å": 0.24, "the_cell's_moment_μB": 1, "moment_on_the_guest_μB": 0.84, "highest_filled_orbital": {"eV": 1.01, "percent_on_the_guest": 75}, "lowest_empty_orbital": {"eV": 3.68, "percent_on_the_guest": 22}}, "-2": {"nearest_atoms_Å": {"O": [2.65, 2.68, 2.79, 2.81, 2.81, 2.84, 2.88, 2.91, 2.92, 2.94, 3.07, 3.09]}, "guest_off_its_site_Å": 0.23, "largest_move_of_a_host_atom_Å": 0.17, "the_cell's_moment_μB": 0, "highest_filled_orbital": {"eV": 2.08, "percent_on_the_guest": 83}, "lowest_empty_orbital": {"eV": 3.77, "percent_on_the_guest": 3}}}}, "DD-RSH-CAM": {"moments_and_shares": "Hirshfeld's and Voronoi's, in our DFT code", "nearest_atoms_of_the_replaced_atom_Å": {"O": [2.76, 2.76, 2.76, 2.76, 2.76, 2.76, 2.76, 2.76, 2.76, 2.76, 2.76, 2.76]}, "by_charge": {"+2": {"nearest_atoms_Å": {"O": [1.85, 2.0, 2.0, 2.01, 2.01, 3.18, 3.18], "Ti": [2.8, 2.8, 3.51], "Sr": [3.33, 3.34]}, "guest_off_its_site_Å": 1.06, "largest_move_of_a_host_atom_Å": 0.45, "the_cell's_moment_μB": 0, "highest_filled_orbital": {"eV": -0.38, "percent_on_the_guest": 0}, "lowest_empty_orbital": {"eV": 3.02, "percent_on_the_guest": 49}}, "+1": {"nearest_atoms_Å": {"O": [2.04, 2.04, 2.05, 2.05, 2.1, 3.17, 3.17], "Ti": [2.8, 2.81, 3.47], "Sr": [3.34, 3.35]}, "guest_off_its_site_Å": 0.99, "largest_move_of_a_host_atom_Å": 0.43, "the_cell's_moment_μB": 1, "moment_on_the_guest_μB": 0.64, "highest_filled_orbital": {"eV": -0.13, "percent_on_the_guest": 30}, "lowest_empty_orbital": {"eV": 3.83, "percent_on_the_guest": 42}}, "0": {"nearest_atoms_Å": {"O": [2.0, 2.0, 2.0, 2.01, 3.28, 3.3, 3.3], "Sr": [2.79], "Ti": [2.87, 2.89, 2.9, 2.9]}, "guest_off_its_site_Å": 1.53, "largest_move_of_a_host_atom_Å": 0.41, "the_cell's_moment_μB": 0, "highest_filled_orbital": {"eV": -0.19, "percent_on_the_guest": 24}, "lowest_empty_orbital": {"eV": 4.78, "percent_on_the_guest": 0}}, "-1": {"nearest_atoms_Å": {"O": [2.34, 2.35, 2.69, 2.8, 2.83, 2.84, 2.86, 2.89, 2.94, 3.06], "Ti": [2.99, 3.21]}, "guest_off_its_site_Å": 0.43, "largest_move_of_a_host_atom_Å": 0.21, "the_cell's_moment_μB": 1, "moment_on_the_guest_μB": 0.88, "highest_filled_orbital": {"eV": 0.82, "percent_on_the_guest": 72}, "lowest_empty_orbital": {"eV": 4.67, "percent_on_the_guest": 4}}, "-2": {"nearest_atoms_Å": {"O": [2.75, 2.76, 2.81, 2.83, 2.84, 2.85, 2.87, 2.9, 2.91, 2.92, 2.98, 2.99]}, "guest_off_its_site_Å": 0.13, "largest_move_of_a_host_atom_Å": 0.13, "the_cell's_moment_μB": 0, "highest_filled_orbital": {"eV": 2.28, "percent_on_the_guest": 85}, "lowest_empty_orbital": {"eV": 4.7, "percent_on_the_guest": 2}}}}}, "structure": {"host": {"relaxed_in": "r²SCAN", "relaxed_by": "our DFT code", "cell": {"a": 3.907}, "sites": [["Sr", "1a", 0, 0, 0], ["Ti", "1b", 0.5, 0.5, 0.5], ["O", "3c", 0, 0.5, 0.5]], "starting_structure": "a measured one from the Crystallography Open Database"}, "defect_in_r²SCAN": {"supercell_vectors_Å": [[3.907, 7.813, 3.907], [3.907, 3.907, -7.813], [-3.907, 7.813, -3.907]], "the_16_nearest_atoms_from_the_guest_by_charge_Å": {"+2": [["O", -0.01, 1.34, 1.36], ["O", 1.57, -0.69, 1.11], ["O", 1.57, 1.11, -0.7], ["O", -1.57, 1.12, -0.69], ["O", -1.59, -0.69, 1.1], ["Ti", 2.1, 1.33, 1.34], ["Ti", -2.12, 1.32, 1.33], ["O", -0.01, -2.91, 1.17], ["O", -0.01, 1.16, -2.93], ["Sr", 0.02, 3.28, -0.69], ["Sr", 0.0, -0.7, 3.29], ["O", -2.1, -0.72, -2.71], ["Ti", -1.87, -2.7, 1.22], ["Ti", -1.88, 1.21, -2.7], ["O", 2.09, -0.73, -2.73], ["O", -2.09, -2.74, -0.72]], "+1": [["O", 1.58, 1.16, -0.66], ["O", 1.58, -0.66, 1.17], ["O", -1.6, -0.66, 1.16], ["O", -1.58, 1.18, -0.66], ["O", -0.01, 1.51, 1.54], ["Ti", -2.04, 1.38, 1.39], ["Ti", 2.04, 1.38, 1.39], ["O", 0.0, -2.89, 1.22], ["O", -0.01, 1.21, -2.91], ["Sr", 0.02, 3.31, -0.62], ["Sr", 0.01, -0.64, 3.31], ["O", -2.11, -0.67, -2.66], ["Ti", -1.87, 1.26, -2.63], ["Ti", -1.86, -2.63, 1.29], ["O", -2.08, -2.7, -0.67], ["O", 2.11, -0.68, -2.69]], "0": [["O", -0.35, 0.0, -1.99], ["O", -0.33, 2.01, 0.0], ["O", -0.35, -2.0, 0.01], ["O", -0.34, 0.0, 2.01], ["Sr", -2.83, 0.0, -0.01], ["Ti", -0.55, 2.0, 1.99], ["Ti", -0.55, -2.02, -2.0], ["Ti", -0.53, -2.01, 2.02], ["Ti", -0.53, 2.01, -2.02], ["O", 1.46, -2.04, -2.04], ["O", 1.47, 2.05, -2.07], ["O", 1.48, -2.06, 2.06], ["O", 1.47, 2.05, 2.1], ["O", -2.42, 1.89, 1.87], ["O", -2.42, 1.9, -1.88], ["O", -2.44, -1.9, -1.88]], "-1": [["O", 1.51, 1.66, -0.19], ["O", 1.39, -0.29, 1.77], ["O", -0.37, 1.52, -2.22], ["O", -0.38, 1.92, 1.93], ["O", -2.18, -0.28, 1.77], ["O", 1.73, -2.28, -0.19], ["O", 1.8, -0.28, -2.22], ["O", -2.29, 1.76, -0.17], ["Ti", 1.56, 1.71, 1.8], ["O", -0.36, -2.1, -2.08], ["O", -0.37, -2.45, 1.73], ["Ti", 1.59, 1.66, -2.16], ["Ti", 1.56, -2.25, 1.75], ["O", -2.53, -0.28, -2.14], ["Ti", -2.31, 1.66, 1.76], ["O", -2.44, -2.32, -0.18]], "-2": [["O", 1.75, 1.83, -0.05], ["O", 1.67, -0.19, 2.01], ["O", -0.21, 1.68, -2.13], ["O", -0.21, -2.03, -1.95], ["O", -0.21, 1.97, 2.03], ["O", -2.06, -0.19, 1.94], ["O", -2.14, 1.86, -0.04], ["O", 1.96, -0.19, -2.07], ["O", 1.9, -2.17, -0.05], ["O", -0.21, -2.34, 1.88], ["Ti", 1.7, 1.75, 1.87], ["O", -2.37, -0.19, -2.02], ["Ti", 1.73, 1.73, -1.99], ["O", -2.3, -2.22, -0.03], ["Ti", 1.7, -2.12, 1.87], ["Ti", -2.15, 1.73, 1.88]]}}}, "notes": {"on all the methods": ["The perfect crystal gains by a distortion that a defect or a carrier set off in another calculation, so it is probably unstable at 0 K. These numbers count from the undistorted form, and a state whose cell has taken up that distortion comes out too low.", "Charges from +2 to −2 were calculated, in a supercell of 60 atoms whose images lie 9.6 Å apart. There, at one mean-value k-point, away from Γ, VASP relaxed 87 defect structures with PBEsol, and then, with r²SCAN, the best at each charge that the defect held. A relaxation stops, often at its first step in the second functional, once it is predicted to gain under 4 meV more in the first or 8 meV in the second (16 after its first step), and that gain is counted. One that runs out of steps may have up to 50 meV left. The size correction (after Kumagai and Oba) uses a static permittivity taken as over 200. In our DFT code's perturbation theory with r²SCAN a polar vibration is imaginary, at 91i cm⁻¹, so the crystal has no static permittivity of its own, and that vibration is taken as real and very soft. Of the structures in PBEsol, 52 began from random distortions, at charges of +2, +1, 0, −1 and −2. Where PBEsol left other forms near the best there, the lowest few were relaxed in r²SCAN too. Last, eleven in PBEsol began from the best structure of a nearby charge. That stage found no clearly lower state that is counted. Since the first supercell's size can decide between close structures, six more of them, at charges of −1 and −2, were relaxed in r²SCAN in a larger one too. No clearly lower state came of that.", "An electron that might trap itself beside it wasn't sought.", "Only the nearest neighbours are listed, so longer bonds may be left out.", "Every value leaves out spin–orbit coupling, which in r²SCAN narrows the host's gap by 0.02 eV (1%).", "The host was relaxed with its symmetry kept. On a coarser k-mesh that both codes took, VASP's gap with the supercell's PAW files differs from our DFT code's in HSE06 by −0.077 eV (−2.3%), and in DD-RSH-CAM by −0.089 eV (−2.1%). The conduction-band bottom is set by our DFT code's gap, so depths below it from VASP's cells would change by as much against VASP's own.", "DD-RSH-CAM's share of exact exchange comes from the electronic permittivity in r²SCAN, and wasn't made self-consistent. Fitted to the screening in the random-phase approximation on r²SCAN's bands, its inverse range is 1.43 Å⁻¹.", "The search can still miss a lower structure. In 91 settled defects of a random sample, twelve further random starting structures at each charge that they held lowered the least energy at some Fermi level by over 0.1 eV in 11, in r²SCAN's first supercell. The median of those falls was 0.4 eV (17% of the gap), and the largest 1.9 eV. Counting unstable charges too, 27 of 424 states fell by over 0.1 eV. This record's values include no such further random structures.", "To scale any error here, 0.1 eV is 3% of this crystal's gap in HSE06. The tests and other runs of ours that the methods' notes cite mostly used earlier builds of the programs."], "on r²SCAN": ["Aligned by the mean electrostatic potential, HSE06's valence-band top lies 0.70 eV below r²SCAN's, and its conduction-band bottom 0.39 eV above r²SCAN's, whose gap is 2.24 eV with the supercell's settings. Unless it is said below, a deep level stays put while those edges move, so its depth changes by that edge's shift.", "With r²SCAN, VASP also relaxed the states that are stable or nearly so in a larger supercell, of 130 atoms whose images lie 12.4 Å apart, and corrected them likewise. That changed their energies by −0.13 eV at +2, −0.13 eV at +1, −0.08 eV at 0, −0.03 eV at −1 and −0.04 eV at −2. The results include those changes, while the structures and the relaxation that follows a capture are the first cell's. Any other charge takes the change of the nearest one that was repeated. Counting from the valence-band top, the first cell alone gave (+2/+1) at 1.08 eV; (+1/0) at 1.47 eV; (0/−1) at 2.44 eV; (−1/−2) at 2.73 eV.", "At a charge of 0, it has 4 O at 2.03 Å, where Sr had 12 O at 2.76 Å (of which 8 O are now 3.23 to 4.01 Å away), and lies 1.4 Å off the site. At a charge of −1, with one unpaired electron and 79% of the atoms' spin on one Pd, it has 8 O at 2.25 to 2.89 Å, where Sr had 12 O at 2.76 Å (of which 4 O are now 2.98 to 3.37 Å away), and lies 0.5 Å off the site. At a charge of +1, with one unpaired electron and 87% of the atoms' spin on one Pd and one O, it has 5 O at 2.07 to 2.16 Å, where Sr had 12 O at 2.76 Å (of which 7 O are now 3.14 to 3.61 Å away), and lies 0.9 Å off the site. At a charge of +2, it has 5 O at 1.91 to 2.05 Å, where Sr had 12 O at 2.76 Å (of which 7 O are now 3.14 to 3.69 Å away), and lies 1.0 Å off the site. At a charge of −2, it has 10 O at 2.54 to 3.01 Å and 1 Ti at 3.07 Å, where Sr had 12 O at 2.76 Å (of which 2 O are now 3.13 to 3.20 Å away), and lies 0.3 Å off the site.", "At a charge of +1 the defect can capture an electron from the conduction-band bottom, which frees 1.81 eV. Its luminescence isn't settled, since in one parabola the forces would account for under half of the relaxation within the cell (as where a bond forms or breaks, or more rarely where one k-point sets the two states' unlike orientations apart in energy). The atoms then move, by 12.0 amu^½ Å in mass-weighted distance. Any error in HSE06's gap passes into these energies. The two charges' structures weren't found in matching places and orientations, and copies that are alike in the crystal can differ in energy in this supercell at its one k-point. So the final state was relaxed again from its copy nearest the initial structure, and ended 0.07 eV higher.", "Where Pd has a partly filled d or f shell, its levels are less sure, since r²SCAN misplaces such a shell.", "O₂ is taken as no richer than at 1000 K and 1 bar, and all else is at 0 K. With the Fermi level less than 0.54 eV above the valence-band top its energy is below zero, so it would form until it had pushed the Fermi level back.", "The charge −1 is stable by only 0.12 eV, which is within this method's error, so it may not be stable at all. In such a compound of Ti, HSE06's gap may be too wide as well as too narrow, and the levels' depths err with it. The edges' error also passes into the formation energies of charged states, and of those with a shallow or localised carrier.", "The chemical potentials rest on energies at 0 K in r²SCAN, by our DFT code, of the elements, the host and any competing phases, each relaxed within its symmetry and searched for lower magnetic states in small cells. Those phases were picked from lists of known and predicted crystals by earlier calculations and learned potentials' estimates, so one may have been missed. Unmeasured cells that seem to be only the host with a little of the guest weren't counted.", "The formation energy depends only on the difference between the two chemical potentials, and other pairs may give the same."], "on HSE06": ["Our DFT code then relaxed the perfect cell and five of the defect's structures in HSE06, on the same lattice. The perfect cell's atoms hardly moved. The valence-band top is the perfect cell's highest level, moved by HSE06's step from its k-point to the true top, and the gap of 3.3 eV is HSE06's by our DFT code.", "At each structure's end our DFT code searched for a lower electronic state, with the net spin free. The atoms were held in that search, so it can miss a state that is lower only once they have moved. For the states that count it found none more than 0.03 eV lower.", "With r²SCAN, VASP also relaxed the states that are stable or nearly so in a larger supercell, of 130 atoms whose images lie 12.4 Å apart, and corrected them likewise. That changed their energies by −0.13 eV at +2, −0.13 eV at +1, −0.08 eV at 0, −0.03 eV at −1 and −0.04 eV at −2. HSE06 wasn't run in that cell, and its energies at those charges are given the same changes. Any other charge takes the change of the nearest one that was repeated.", "As the Fermi level rises through the gap, the defect's charge goes from +2 to +1, then 0, then −1, then −2. (+2/+1) lies 0.94 eV above the valence-band top and 2.39 eV below the conduction-band bottom. (+1/0) lies 1.11 eV above the valence-band top and 2.22 eV below the conduction-band bottom. (0/−1) lies 2.73 eV above the valence-band top and 0.60 eV below the conduction-band bottom. (−1/−2) lies 2.98 eV above the valence-band top and 0.35 eV below the conduction-band bottom.", "Counting from the valence-band top, the study from r²SCAN's energies, in the same gap, has (+2/+1) at 1.07 eV; (+1/0) at 1.52 eV; (0/−1) at 2.49 eV; (−1/−2) at 2.73 eV.", "At a charge of 0, it has 4 O at 2.01 Å, where Sr had 12 O at 2.76 Å (of which 8 O are now 3.27 to 4.07 Å away), and lies 1.5 Å off the site. At a charge of +1, with one unpaired electron and 87% of the atoms' spin on one Pd and one O, it has 5 O at 2.04 to 2.11 Å, where Sr had 12 O at 2.76 Å (of which 7 O are now 3.17 to 3.71 Å away), and lies 1.0 Å off the site. At a charge of −1, with one unpaired electron and 82% of the atoms' spin on one Pd, it has 8 O at 2.29 to 2.90 Å, where Sr had 12 O at 2.76 Å (of which 4 O are now 2.98 to 3.29 Å away), and lies 0.5 Å off the site. At a charge of +2, it has 5 O at 1.86 to 2.02 Å, where Sr had 12 O at 2.76 Å (of which 7 O are now 3.17 to 3.77 Å away), and lies 1.0 Å off the site. At a charge of −2, it has 12 O at 2.65 to 3.09 Å and 3 Ti at 3.10 to 3.21 Å, where Sr had 12 O at 2.76 Å and 2 Ti at 3.38 Å.", "The defect's own relaxation in HSE06 gained 0.11 eV at +2, 0.12 eV at +1, 0.09 eV at 0, 0.05 eV at −1 and 0.08 eV at −2.", "At a charge of +1 the defect can capture an electron from the conduction-band bottom, which frees 2.22 eV. Its luminescence isn't settled, since in one parabola the forces would account for under half of the relaxation within the cell (as where a bond forms or breaks, or more rarely where one k-point sets the two states' unlike orientations apart in energy). The atoms then move, by 12.6 amu^½ Å in mass-weighted distance. Any error in HSE06's gap passes into these energies. The two charges' structures weren't found in matching places and orientations, and copies that are alike in the crystal can differ in energy in this supercell at its one k-point. So the final state was relaxed again from its copy nearest the initial structure, and ended 0.07 eV higher.", "Where Pd has a partly filled d or f shell, its levels are less sure, since its starting structures and spins come from semilocal functionals, and a hybrid too can misplace such a shell.", "The charge +1 is stable by only 0.09 eV, which is within this method's error, so it may not be stable at all. In such a compound of Ti, HSE06's gap may be too wide as well as too narrow, and the levels' depths err with it."], "on DD-RSH-CAM": ["Our DFT code then relaxed the perfect cell and five of the defect's structures in DD-RSH-CAM, on the same lattice. The perfect cell's atoms hardly moved. The valence-band top is the perfect cell's highest level, moved by DD-RSH-CAM's step from its k-point to the true top, and the gap of 4.3 eV is DD-RSH-CAM's by our DFT code. DD-RSH-CAM's share of exact exchange falls from 100% at short range to 18% at long range, which is the inverse of the crystal's electronic permittivity, and is half way between at 0.3 Å. Where a band edge is made of d levels whose shell isn't full, DD-RSH-CAM's gap can be far too wide: by 1 to 3 eV in the monoxides from MnO to NiO (Liu et al., 2020, J. Phys.: Condens. Matter 32, 015502). In our tests it is 0.7 eV too wide in TiO₂, whose shell is empty, and in LiCoO₂, whose cobalt has no moment, it is 6.5 eV where HSE06 gives 4.2.", "At each structure's end our DFT code searched for a lower electronic state, with the net spin free. The atoms were held in that search, so it can miss a state that is lower only once they have moved. For the states that count it found none more than 0.03 eV lower.", "With r²SCAN, VASP also relaxed the states that are stable or nearly so in a larger supercell, of 130 atoms whose images lie 12.4 Å apart, and corrected them likewise. That changed their energies by −0.13 eV at +2, −0.13 eV at +1, −0.08 eV at 0, −0.03 eV at −1 and −0.04 eV at −2. DD-RSH-CAM wasn't run in that cell, and its energies at those charges are given the same changes. Any other charge takes the change of the nearest one that was repeated.", "As the Fermi level rises through the gap, the defect's charge goes from +2 to +1, then 0, then −1, then −2. (+2/+1) lies 1.30 eV above the valence-band top and 2.97 eV below the conduction-band bottom. (+1/0) lies 1.39 eV above the valence-band top and 2.88 eV below the conduction-band bottom. (0/−1) lies 3.00 eV above the valence-band top and 1.27 eV below the conduction-band bottom. (−1/−2) lies 3.77 eV above the valence-band top and 0.50 eV below the conduction-band bottom.", "Counting from the valence-band top, the study from r²SCAN's energies, in HSE06's gap of 3.3 eV, has (+2/+1) at 1.07 eV; (+1/0) at 1.52 eV; (0/−1) at 2.49 eV; (−1/−2) at 2.73 eV. That puts (+2/+1) 2.26 eV, (+1/0) 1.81 eV, (0/−1) 0.84 eV and (−1/−2) 0.61 eV below HSE06's conduction-band bottom.", "At a charge of 0, it has 4 O at 2.00 Å, where Sr had 12 O at 2.76 Å (of which 8 O are now 3.28 to 4.07 Å away), and lies 1.5 Å off the site. At a charge of +1, with one unpaired electron and 90% of the atoms' spin on one Pd and one O, it has 5 O at 2.04 to 2.10 Å, where Sr had 12 O at 2.76 Å (of which 7 O are now 3.17 to 3.73 Å away), and lies 1.0 Å off the site. At a charge of −1, with one unpaired electron and 86% of the atoms' spin on one Pd, it has 9 O at 2.34 to 2.94 Å, where Sr had 12 O at 2.76 Å (of which 3 O are now 3.06 to 3.24 Å away), and lies 0.4 Å off the site. At a charge of +2, it has 5 O at 1.85 to 2.01 Å, where Sr had 12 O at 2.76 Å (of which 7 O are now 3.18 to 3.81 Å away), and lies 1.1 Å off the site. At a charge of −2, it has 12 O at 2.75 to 2.99 Å and 4 Ti at 3.19 to 3.32 Å, where Sr had 12 O at 2.76 Å and 4 Ti at 3.38 Å.", "The defect's own relaxation in DD-RSH-CAM gained 0.19 eV at +2, 0.14 eV at +1, 0.12 eV at 0, 0.12 eV at −1 and 0.17 eV at −2.", "At a charge of +1 the defect can capture an electron from the conduction-band bottom, which frees 2.88 eV. Its luminescence isn't settled, since in one parabola the forces would account for under half of the relaxation within the cell (as where a bond forms or breaks, or more rarely where one k-point sets the two states' unlike orientations apart in energy). The atoms then move, by 12.6 amu^½ Å in mass-weighted distance. Any error in DD-RSH-CAM's gap passes into these energies. The two charges' structures weren't found in matching places and orientations, and copies that are alike in the crystal can differ in energy in this supercell at its one k-point. So the final state was relaxed again from its copy nearest the initial structure, and ended 0.06 eV higher.", "Where Pd has a partly filled d or f shell, its levels are less sure, since its starting structures and spins come from semilocal functionals, and a hybrid too can misplace such a shell.", "The charge +1 is stable by only 0.04 eV, which is within this method's error, so it may not be stable at all."]}, "run_times": ["HSE06 single point, with a search for lower states, in our DFT code, 2 runs (60 atoms): 164 to 207 s each on 8 vCPUs (AMD EPYC).", "HSE06 relaxation, with a search for lower states, in our DFT code, 8 runs (60 atoms): 83 to 1,542 s each on 8 vCPUs (AMD EPYC, Intel Xeon).", "HSE06 band edges of the host in our DFT code (5 atoms): 6 s on 16 vCPUs (AMD EPYC).", "DD-RSH-CAM single point, with a search for lower states, in our DFT code, 2 runs (60 atoms): 327 to 386 s each on 8 vCPUs (AMD EPYC).", "DD-RSH-CAM relaxation, with a search for lower states, in our DFT code, 8 runs (60 atoms): 120 to 2,210 s each on 8 vCPUs (AMD EPYC, Intel Xeon).", "DD-RSH-CAM band edges of the host in our DFT code (5 atoms): 7 s on 16 vCPUs (AMD EPYC).", "HSE06 single point of a reference in our DFT code, 2 runs (1 atoms): 17 to 21 s each on 8 vCPUs (AMD EPYC).", "r²SCAN single point, with a search for lower states, in our DFT code, 6 runs (60 atoms): 43 to 239 s each on 8 vCPUs (AMD EPYC, Intel Xeon).", "r²SCAN single point of a reference in our DFT code, 2 runs (1 atoms): 3 s each on 8 vCPUs (AMD EPYC).", "G₀W₀ of the host in our DFT code (5 atoms): 16 s on 16 vCPUs (Intel Xeon).", "G₀W₀ of a doped supercell in our DFT code, 3 runs (60 atoms): 42 to 111 s each on 16 vCPUs (AMD EPYC)."]}